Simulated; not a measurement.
{"film": "amorphous In–Ga–Zn oxide (In:Ga:Zn = 1:1:4)", "defect": "one H in an oxygen vacancy", "series": "Single H atoms in oxygen vacancies in amorphous In–Ga–Zn oxide (In:Ga:Zn = 1:1:4), from site to site", "method": "Plane-wave PAW DFT in our DFT code, at the one k-point (¼, ¼, ¼) and at the film's own fixed lattice. r²SCAN found the structures, with the middle of a smooth cutoff at 330 eV in the searches and then at 540 eV. HSE06, DD-PBE0 and HISS are single points at those structures, at 510 eV. DD-PBE0 has 1/ε∞ = 0.272 of exact exchange, by the film's calculated ε∞, and HISS is a double range-separated hybrid. An even number of electrons was relaxed without spin, and then tested for a lower magnetic state in r²SCAN, but in the hybrids only at saddles with a narrow gap. \"HSE06, relaxed\" is no single point, but has each structure converged again in HSE06. At each charge DFT relaxed starting structures about the site, and for a full shell that stayed there a learned potential proposed more. The lowest form at the site was taken, which needn't be the lowest in the cell. Where hops were searched, it then settled, step by step, into any lower minimum that it reaches with its electrons kept, either over less than 0.2 eV or, if that minimum is no hop away, by a way no higher than its lowest hop. Values are for the settled form unless they say otherwise. Only forms with the H on metal were searched, and a hydroxyl beside trapped electrons may lie lower. Further electrons count as the defect's if a metal within 4.2 Å of the H has a good share of them, so their trap may be a new bond beside it. Some starts at −1 moved metals or an O by 1 to 3 Å to make room for one, and how fast such a form arises is unknown. The learned potential followed up only the first round of those starts, and only where that gave a new or lower form. A formation energy has the Fermi level at the conduction edge, counts O from ½O₂ and H from ½H₂ at rest, and has Kumagai and Oba's correction for a charge's images. A level (q/q′) is the Fermi level at which those charges tie. Levels are counted from the same method's conduction edge in the perfect cell, with its atoms at rest, so a negative one is in the gap and a positive one in the band. That edge is at Γ, from a 2×2×2 mesh. Electrons that spread over more than a quarter of the atoms are the band's, and give no value. Atoms' shares and charges, lengths and harmonic wavenumbers are r²SCAN's. A free energy adds the ideal gas and three modes for each atom that comes or goes, and no other change in the film's vibrations or edges. To see whether the glass itself had relaxed, each full shell's form was undone, with any missing O put back in the best of up to 25 holes. A form one hop away wasn't, and may include such a gain. It's the end of one of the lowest few hops, and others may end lower. In, Ga and Zn count as bonded to O within 2.65, 2.35 and 2.5 Å, and to H within 2.45, 2.2 and 2.25. A bond to O is broken or made if it passes that by 0.15 Å on both sides. Coordinates are in Å from the O, the vacant site, the H or the middle of two H.", "film's_making": "The film is modelled by 6 cubic, periodic and stoichiometric cells of 156 atoms, with no surface and no hydrogen of their own. A learned potential cooled each from a melt, at 10 K/ps from 1,900 to 700 K, at no pressure. 2 more of this film's cells were dropped for beginning to crystallise. r²SCAN relaxed the cells to zero pressure, though a cube keeps a shear stress of about 1 GPa, and aged them: it put a vacancy (neutral, and +2) or a proton at each O, or a hydride beside each metal atom, relaxed, undid that and relaxed again, and kept any form that was over 0.04 eV lower with no O–O or metal–metal bond. A wider search can still find lower ones. A sputtered or ALD film isn't made so, and its structure may differ.", "known_errors": "At 34 sites r²SCAN's search was repeated with twice the effort and another seed. Of their 60 forms, 49 kept their energy within 0.05 eV. Seven came out lower, by up to 0.4 eV (about 30% of r²SCAN's gap), and four higher, by up to 0.75. Forms in five compositions were relaxed again in cells eight times as large, in r²SCAN at the lower cutoff and with no new search. Some bare vacancies then gave their electrons to the band, and fell by 0.4 to 1.5 eV (30% of r²SCAN's gap or more), so the small cell can hold forms that a film wouldn't. They were all three neutral ones whose filled level lay within 0.3 eV of the conduction edge, three of 13 from there to 0.7, and seven of nine at +1 within 0.6, but none of 13 deeper forms. With electrons kept at the defect, 39 levels moved by 0.05 eV (root mean square; 4% of that gap), and 81 formation energies by 0.06, but 20 others, in which more than five atoms move over 0.5 Å, by 0.18 (15%). At the same structures, 16 r²SCAN levels differed in VASP by 0.04 eV, and 40 formation energies by 0.07 (root mean squares; 3 and 5% of the gap). From each method's conduction edge, 29 levels lay on average 0.57 eV higher in r²SCAN than in the RPA with G₀W₀'s edge, and 0.40 higher in HSE06 (19 and 14% of G₀W₀'s gap). DD-PBE0's and HISS's differed from the RPA's by 2 and 5% of it (root mean squares), though their gaps are 17% wider. Those tests were made before starts that rearrange the film were added at −1. With about twice the starts, that form's energy then stayed within 0.05 eV at 11 of 16 sites, fell at two, by up to 0.7 eV (about half of r²SCAN's gap), and rose at three, by up to 0.5. In cells eight times as large, 20 forms with two electrons trapped beside one H were relaxed again too. Five of the nine whose filled level lay over r²SCAN's conduction edge or within 0.3 eV of it gave them to the band, but none of 11 deeper ones. With their electrons kept, their levels moved by 0.05 eV (root mean square; 3% of r²SCAN's gap). ", "lab_check": "We found no measured thermodynamic level or formation energy of this defect in an amorphous film, so those and their trends with composition are unchecked. In crystalline ZnO, r²SCAN makes H on an O site a shallow donor, as is observed. Five of hydrogen's harmonic wavenumbers in crystalline ZnO and In₂O₃ were 5.3% from measured ones in r²SCAN (root mean square, with the stretches' anharmonicity taken out), which just misses our bar of 5%. This defect's two were 8% low and 5% high. HSE06's gap of amorphous InGaZnO₄ is 21% under measured ones, and DD-PBE0's and HISS's are 8 to 9% over.", "cell": {"atoms": "In12 Ga12 Zn48 O84", "side_Å": 12.52, "film's_density_g/cm³": 5.7}, "site": "cell 4, site 125 (InZn3), an O that was chosen at random, apart from its cell's others", "that_O_in_the_perfect_film": {"its_metals_(and_how_many_O_each_has)": "Zn at 1.88 Å (4 O), Zn at 1.94 Å (4 O), Zn at 2.07 Å (4 O), In at 2.13 Å (5 O)", "Bader_charge_e": -1.29, "electron's_potential_energy_over_the_mean_at_O_eV": 0.18, "atoms_within_3.5_Å_xyz": "O 0.00 0.00 0.00; Zn -0.14 -1.88 0.04; Zn 0.12 0.56 -1.86; Zn -1.88 0.81 0.24; In 0.67 0.76 1.87; O -1.54 1.67 -1.51; O -1.30 1.50 2.03; O 1.83 2.10 0.82; O -1.60 -2.09 -1.34; O 1.86 -2.34 0.33; O 0.73 -1.10 2.76; O 0.10 -0.64 -3.35; O 1.15 2.15 -2.45; O -0.74 -3.11 1.34"}, "cell's_gap_eV": {"r²SCAN": 1.25, "HSE06": 2.41, "DD-PBE0": 3.32, "HISS": 3.31, "HSE06, relaxed": 2.46}, "calculated_static_permittivity_in_the_correction": 12.2, "charges": [{"charge": "+1", "starting_structures": "23", "hydrogen_is": "H on metal", "hydrogen": [{"nearest_O_Å": 2.733, "its_metals": "Zn at 1.69 Å (3 O), Zn at 1.77 Å (3 O), In at 2.34 Å (4 O)", "Bader_charge_e": -0.47}], "from_the_chosen_site_Å": 0.32, "film's_change": {"furthest_move": "Zn by 0.48 Å"}, "atoms_within_3.5_Å_xyz": "H 0.00 0.00 0.00; Zn -0.38 -1.63 0.18; Zn -0.15 0.59 -1.66; In 0.39 0.89 2.13; O -1.76 1.67 -1.26; O 1.57 -2.20 0.49; O 1.51 2.10 0.96; Zn -2.49 1.24 0.47; O -1.84 -1.93 -1.14; O 0.43 -0.98 2.89; O -1.55 1.62 2.13; O -0.15 -0.61 -3.14; O 0.87 2.19 -2.25; Zn 2.92 -1.37 -0.77; O -1.05 -2.90 1.43", "H's_wavenumbers_cm⁻¹": [1373, 1019, 582], "formation_energy_eV": {"r²SCAN": 2.89, "HSE06": 2.96, "DD-PBE0": 3.37, "HISS": 3.56, "HSE06, relaxed": 2.98}, "of_which_the_images'_correction_in_r²SCAN_eV": 0.13, "to_add_for_a_free_energy_eV": {"for its O, against 0.2 bar of O₂": {"100 °C": -0.4}, "for its H, against 0.05 bar of H₂": {"100 °C": 0.3}, "note": "Those two gases can't be in equilibrium together. In H₂, water sets a far lower potential for O, which wasn't calculated."}}, {"charge": "0", "starting_structures": "4, of which 4 gave electrons to the conduction band", "no_form": "r²SCAN found none here, and the hybrids weren't tried."}, {"charge": "−1", "starting_structures": "69, of which 44 gave electrons to the conduction band, 6 went to another place or bonding and 1 trapped their charge elsewhere in the film", "hydrogen_is": "H on metal", "hydrogen": [{"nearest_O_Å": 2.456, "its_metals": "Zn at 1.62 Å (3 O), Zn at 1.80 Å (3 O), Zn at 2.23 Å (4 O)", "Bader_charge_e": -0.45}], "trapped_electrons": {"of_the_highest_filled_level": "Zn with 2 O has 19% (and gains 0.61 e), In with 4 O has 12% (and gains 0.47 e), Zn with 3 O has 6% (and gains 0.21 e)", "closest_of_those_metals": "Zn–In at 2.63 Å, against 3.03 in the perfect film"}, "from_the_chosen_site_Å": 1.54, "film's_change": {"furthest_move": "O by 0.95 Å", "move_over_0.5_Å": "1 O and 1 Zn", "bonds_broken": "2 Zn–O", "bonds_made": "1 In–O and 1 Zn–O"}, "atoms_within_3.5_Å_xyz": "H 0.00 0.00 0.00; Zn -0.78 0.99 -1.01; Zn -1.08 -1.05 0.99; Zn 2.02 -0.93 0.05; O 0.78 -1.91 1.33; O -1.02 -0.05 -2.63; O 2.65 0.86 -0.48; O 1.26 -2.30 -1.23; O -2.58 -1.49 -0.39; O 0.12 2.70 -1.49; O 0.69 2.47 1.81; O -2.43 1.98 -0.45; Zn -2.74 0.99 1.25; In -0.68 1.27 2.86; Ga 0.65 -3.43 0.14", "H's_wavenumbers_cm⁻¹": [1608, 863, 584], "trapped_electrons'_Kohn–Sham_level_eV": {"r²SCAN": -0.14, "HSE06": -0.81, "DD-PBE0": -1.64, "HISS": -1.36, "HSE06, relaxed": -0.82}, "formation_energy_eV": {"r²SCAN": 4.68, "HSE06": 4.4, "DD-PBE0": 4.08, "HISS": 4.59, "HSE06, relaxed": 4.38}, "of_which_the_images'_correction_in_r²SCAN_eV": 0.08, "to_add_for_a_free_energy_eV": {"for its O, against 0.2 bar of O₂": {"100 °C": -0.4}, "for its H, against 0.05 bar of H₂": {"100 °C": 0.3}, "note": "Those two gases can't be in equilibrium together. In H₂, water sets a far lower potential for O, which wasn't calculated."}}], "level_(+1/−1)_from_the_conduction_edge_eV": {"r²SCAN": 0.89, "HSE06": 0.72, "DD-PBE0": 0.35, "HISS": 0.52, "HSE06, relaxed": 0.7}, "stable_charge_at_the_conduction_edge,_before_any_hop": {"r²SCAN": "+1", "HSE06": "+1", "DD-PBE0": "+1", "HISS": "+1", "HSE06, relaxed": "+1"}, "those_methods_agree_on_it": true, "formation_energy_of_this_site's_vacancy_with_no_H,_before_any_settling_elsewhere,_by_charge_eV": {"+2": {"r²SCAN": 3.79, "HSE06": 4.14, "DD-PBE0": 4.98, "HISS": 5.29, "HSE06, relaxed": 4.16}, "0": {"r²SCAN": 3.61, "HSE06": 3.45, "DD-PBE0": 3.51, "HISS": 3.96, "HSE06, relaxed": 3.44}}, "energy_of_filling_it_from_H₂,_for_each_H,_with_electrons_at_the_conduction_edge_eV": {"from charge 0 to +1": {"r²SCAN": -0.72, "HSE06": -0.49, "DD-PBE0": -0.14, "HISS": -0.4, "HSE06, relaxed": -0.47}, "from charge +2 to +1": {"r²SCAN": -0.89, "HSE06": -1.18, "DD-PBE0": -1.61, "HISS": -1.73, "HSE06, relaxed": -1.18}}, "notes": ["At charge −1, in r²SCAN, the highest filled level lies over the conduction edge or within 0.3 eV of it, so in a larger cell the band may take its electrons."], "note_on_the_runs": "A run of rough relaxations has up to four, with the time of all and the steps of the longest.", "run_times": ["rough r²SCAN relaxations of a search, in our DFT code, 12 runs (156 atoms): 50 to 299 s each on 8 vCPUs (AMD EPYC).", "relaxations with a learned potential, and not DFT, 2 runs (156 atoms): 4 to 5 s each on one shared H100.", "rough r²SCAN relaxations of a search, in our DFT code, 20 runs (156 atoms): 88 to 1,355 s each on 4 vCPUs (AMD EPYC, Intel Xeon).", "r²SCAN relaxation and single point, in our DFT code, 3 runs (156 atoms): 208 to 234 s each on 8 vCPUs (AMD EPYC, Intel Xeon).", "single points in HSE06, DD-PBE0, HISS, with the search for lower states, in our DFT code, 2 runs (156 atoms): 35 to 44 s each on one H200.", "HSE06 relaxation and single point, in our DFT code, 2 runs (156 atoms): 25 to 26 s each on one H200.", "r²SCAN force constants by finite differences, in our DFT code, 3 runs (156 atoms): 203 to 245 s each on 8 vCPUs (AMD EPYC).", "single points in HSE06, DD-PBE0, HISS, with the search for lower states, in our DFT code (156 atoms): 42 s on one H100.", "HSE06 relaxation and single point, in our DFT code (156 atoms): 22 s on one H100.", "the molecule O₂ in each method, in our DFT code (2 atoms): 50 s on one H200.", "the molecule H₂ in each method, in our DFT code (2 atoms): 51 s on one H200.", "rough r²SCAN relaxations of a search, in our DFT code (156 atoms): 9 s on one H200.", "r²SCAN relaxation and single point, in our DFT code (156 atoms): 16 s on one H200.", "single points in r²SCAN, HSE06, DD-PBE0, HISS, with the search for lower states, in our DFT code (156 atoms): 97 s on one H200.", "single points in HSE06, with the search for lower states, in our DFT code (156 atoms): 31 s on one H200."]}